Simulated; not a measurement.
{"series": "Permittivity and gap: perovskite SrTiO₃ with n times 1 C for Ti, with its cations in a quasi-random order, stress-free", "what_changes": "the share", "about": "These values are gathered from the members' own records, and the series may have further members that aren't given here. A pair of members is compared in the methods that have both. The methods disagree on it if two put it in opposite orders, each by more than any stated margin, and it's otherwise too close to tell if one is within that margin. Signs are counted likewise. A percentage is null where the mean size is within the margin. Agreement between methods doesn't show that they're right.", "quantities": [{"quantity": "1000 over the mean static permittivity", "methods_and_checks": [{"for": ["n = 0"], "about": "DFT in VASP at 0 K, in small ordered cells, from structures that the learned potential PET-MAD proposed. Each functional has its own relaxations. A ferroelectric cell's permittivity is that of one frozen domain. So a dopant or strain that makes it more polar can lower it here, and yet raise it at room temperature, by bringing the Curie point nearer. No such permittivity has a check against measurements. Of the checks against measurements that bear on such cells, r²SCAN+rVV10 passed 2 and missed 2, as the members' records say. Undoped SrTiO₃ is slightly ferroelectric here in r²SCAN+rVV10 and PBEsol, but not in the LDA, so a change that undoes this can raise its permittivity. The real crystal isn't polar even when cold, because of its ions' quantum motion, which is left out here."}, {"for": ["n = 1 in 8 formula units, Sr₈Ti₇CO₂₄", "n = 1 in 4 formula units, Sr₄Ti₃CO₁₂"], "about": "DFT in VASP at 0 K, in small ordered cells, from structures that the learned potential PET-MAD proposed. Each functional has its own relaxations. A ferroelectric cell's permittivity is that of one frozen domain. So a dopant or strain that makes it more polar can lower it here, and yet raise it at room temperature, by bringing the Curie point nearer. No such permittivity has a check against measurements. Of the checks against measurements that bear on such cells, r²SCAN+rVV10 passed 2 and missed 3, as the members' records say. It missed the check of changes with doping and alloying. A doped cell is one arrangement in one shape of cell, either of which can decide the sign of a change. Undoped SrTiO₃ is slightly ferroelectric here in r²SCAN+rVV10 and PBEsol, but not in the LDA, so a change that undoes this can raise its permittivity. The real crystal isn't polar even when cold, because of its ions' quantum motion, which is left out here."}], "members": [{"member": "n = 0", "note": "By formal charges, its ions' shifts give a polarisation in µC/cm² of 8.6 in r²SCAN+rVV10, 13.5 in PBEsol and 0 in the LDA. Its own record lists a doubt.", "r²SCAN+rVV10": 1.5, "PBEsol": 3.1, "LDA": 1.5}, {"member": "n = 1 in 8 formula units, Sr₈Ti₇CO₂₄", "note": "By formal charges, its ions' shifts give a polarisation in µC/cm² of 32.8 in r²SCAN+rVV10, 34 in PBEsol and 31.6 in the LDA. Its own record lists a doubt.", "r²SCAN+rVV10": 9.8, "PBEsol": 9.0, "LDA": 10.8}, {"member": "n = 1 in 4 formula units, Sr₄Ti₃CO₁₂", "note": "By formal charges, its ions' shifts give a polarisation in µC/cm² of 54.3 in r²SCAN+rVV10, 55.4 in PBEsol and 54.7 in the LDA. Its own record lists a doubt.", "r²SCAN+rVV10": 19.1, "PBEsol": 15.9, "LDA": 22.2}], "agreement": {"margin": 0.4, "all methods": {"on_each_member's_sign": {"agree": 3, "disagree": 0}, "on_each_pair's_order": {"agree": 3, "disagree": 0}}, "PBEsol against r²SCAN+rVV10": {"on_each_member's_sign": {"agree": 3, "disagree": 0}, "on_each_pair's_order": {"agree": 3, "disagree": 0}, "mean_difference": -0.8, "mean_absolute_difference_as_percent_of_the_mean_size": 18.4, "mean_absolute_difference_in_changes_between_members_as_percent_of_their_mean_size": 27.3}, "LDA against r²SCAN+rVV10": {"on_each_member's_sign": {"agree": 3, "disagree": 0}, "on_each_pair's_order": {"agree": 3, "disagree": 0}, "mean_difference": 1.37, "mean_absolute_difference_as_percent_of_the_mean_size": 13.5, "mean_absolute_difference_in_changes_between_members_as_percent_of_their_mean_size": 17.6}}}, {"quantity": "the permittivity between fields of ±1 MV/cm along the most polarisable axis", "methods_and_checks": [{"for": ["n = 0"], "about": "DFT in VASP at 0 K, in small ordered cells, from structures that the learned potential PET-MAD proposed. Each functional has its own relaxations. Of the checks against measurements that bear on such cells, r²SCAN+rVV10 passed none and missed 1, as the members' records say."}, {"for": ["n = 1 in 8 formula units, Sr₈Ti₇CO₂₄", "n = 1 in 4 formula units, Sr₄Ti₃CO₁₂"], "about": "DFT in VASP at 0 K, in small ordered cells, from structures that the learned potential PET-MAD proposed. Each functional has its own relaxations. Of the checks against measurements that bear on such cells, r²SCAN+rVV10 passed none and missed 1, as the members' records say. A doped cell is one arrangement in one shape of cell, either of which can decide the sign of a change."}], "members": [{"member": "n = 0", "note": "The field switches it in r²SCAN+rVV10 and PBEsol. Its own record lists a doubt.", "r²SCAN+rVV10": 239.0, "PBEsol": 267.0, "LDA": 195.0}, {"member": "n = 1 in 8 formula units, Sr₈Ti₇CO₂₄", "note": "Its own record lists a doubt.", "r²SCAN+rVV10": 105.0, "PBEsol": 114.0, "LDA": 91.1}, {"member": "n = 1 in 4 formula units, Sr₄Ti₃CO₁₂", "note": "Its own record lists a doubt.", "r²SCAN+rVV10": 64.9, "PBEsol": 79.1, "LDA": 55.4}], "agreement": {"margin": 5.8, "all methods": {"on_each_member's_sign": {"agree": 3, "disagree": 0}, "on_each_pair's_order": {"agree": 3, "disagree": 0}}, "PBEsol against r²SCAN+rVV10": {"on_each_member's_sign": {"agree": 3, "disagree": 0}, "on_each_pair's_order": {"agree": 3, "disagree": 0}, "mean_difference": 17.1, "mean_absolute_difference_as_percent_of_the_mean_size": 12.5, "mean_absolute_difference_in_changes_between_members_as_percent_of_their_mean_size": 10.9}, "LDA against r²SCAN+rVV10": {"on_each_member's_sign": {"agree": 3, "disagree": 0}, "on_each_pair's_order": {"agree": 3, "disagree": 0}, "mean_difference": -22.5, "mean_absolute_difference_as_percent_of_the_mean_size": 16.5, "mean_absolute_difference_in_changes_between_members_as_percent_of_their_mean_size": 19.8}}}, {"quantity": "the gap, in eV", "methods_and_checks": [{"for": ["n = 0"], "about": "DFT in VASP at 0 K, in small ordered cells, from structures that the learned potential PET-MAD proposed. Each functional has its own relaxations, but for the hybrids and any G₀W₀, which are on the r²SCAN+rVV10 structures. Of the checks against measurements that bear on such cells, HSE06 passed 1 and missed none, as the members' records say."}, {"for": ["n = 1 in 8 formula units, Sr₈Ti₇CO₂₄", "n = 1 in 4 formula units, Sr₄Ti₃CO₁₂"], "about": "DFT in VASP at 0 K, in small ordered cells, from structures that the learned potential PET-MAD proposed. Each functional has its own relaxations, but for the hybrids and any G₀W₀, which are on the r²SCAN+rVV10 structures. Of the checks against measurements that bear on such cells, HSE06 passed 1 and missed none, as the members' records say. A doped cell is one arrangement in one shape of cell, either of which can decide the sign of a change."}], "members": [{"member": "n = 0", "note": "Its own record lists a doubt.", "r²SCAN+rVV10": 2.38, "PBEsol": 2.12, "LDA": 1.98, "HSE06": 3.49, "dielectric-dependent hybrid": 3.42}, {"member": "n = 1 in 8 formula units, Sr₈Ti₇CO₂₄", "note": "Its own record lists a doubt.", "r²SCAN+rVV10": 2.51, "PBEsol": 2.14, "LDA": 2.1, "HSE06": 3.66, "dielectric-dependent hybrid": 3.8}, {"member": "n = 1 in 4 formula units, Sr₄Ti₃CO₁₂", "note": "Its own record lists a doubt.", "r²SCAN+rVV10": 2.66, "PBEsol": 2.3, "LDA": 2.27, "HSE06": 3.84, "dielectric-dependent hybrid": 4.23}], "agreement": {"margin": 0.02, "all methods": {"on_each_member's_sign": {"agree": 3, "disagree": 0}, "on_each_pair's_order": {"agree": 2, "disagree": 0, "too_close_to_tell": 1}}, "PBEsol against r²SCAN+rVV10": {"on_each_member's_sign": {"agree": 3, "disagree": 0}, "on_each_pair's_order": {"agree": 2, "disagree": 0, "too_close_to_tell": 1}, "mean_difference": -0.33, "mean_absolute_difference_as_percent_of_the_mean_size": 13.1, "mean_absolute_difference_in_changes_between_members_as_percent_of_their_mean_size": 39.3}, "LDA against r²SCAN+rVV10": {"on_each_member's_sign": {"agree": 3, "disagree": 0}, "on_each_pair's_order": {"agree": 3, "disagree": 0}, "mean_difference": -0.4, "mean_absolute_difference_as_percent_of_the_mean_size": 15.9, "mean_absolute_difference_in_changes_between_members_as_percent_of_their_mean_size": 7.1}, "HSE06 against r²SCAN+rVV10": {"on_each_member's_sign": {"agree": 3, "disagree": 0}, "on_each_pair's_order": {"agree": 3, "disagree": 0}, "mean_difference": 1.15, "mean_absolute_difference_as_percent_of_the_mean_size": 45.6, "mean_absolute_difference_in_changes_between_members_as_percent_of_their_mean_size": 25.0}, "dielectric-dependent hybrid against r²SCAN+rVV10": {"on_each_member's_sign": {"agree": 3, "disagree": 0}, "on_each_pair's_order": {"agree": 3, "disagree": 0}, "mean_difference": 1.3, "mean_absolute_difference_as_percent_of_the_mean_size": 51.7, "mean_absolute_difference_in_changes_between_members_as_percent_of_their_mean_size": 189.3}}}]}